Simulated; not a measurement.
{"formula": "NaNbO3", "space_group": "Pbcm", "property": "an insulator's quasiparticle gap, as photoemission measures it", "method": {"name": "G₀W₀, starting from the crystal as relaxed in r²SCAN", "program": "dft", "settings": {"start": "PBE"}, "as_run": ["G₀W₀ from PBE, by the DFT code, on the structure that r²SCAN relaxed in the DFT code, with the screening's full dependence on frequency and without spin–orbit coupling or phonons."], "by_quantity": ["band gap, least direct gap: G₀W₀ from PBE"], "in_general": "One step of many-body perturbation theory corrects a starting functional's band edges for screened exchange and correlation. Excitons, phonons and spin–orbit coupling, which usually lower absorption edges, are left out. Started from r²SCAN it averaged 0.1 eV above 24 simple solids' measured gaps, and started from HSE06 0.3, scattering by 0.2. From r²SCAN, shallow filled d levels left gaps too narrow, by 1.4 eV in CuCl and 0.5 in ZnO, probably partly because our basis is incomplete. The DFT code calculates the quasiparticle levels. Our own scripts extrapolate them in plane waves and k-points, interpolate the corrections onto the crystal's denser bands, and for heavy atoms may estimate spin–orbit coupling from its effect in r²SCAN.", "caveats": ["One step of GW depends on its start. From PBE it usually leaves gaps too narrow, most with shallow filled d levels, or where it more than doubles PBE's gap."]}, "notes": ["G₀W₀ from PBE, by the DFT code, on the structure that r²SCAN relaxed in the DFT code, with the screening's full dependence on frequency and without spin–orbit coupling or phonons."], "structure": {"cell": {"a": 5.503, "b": 5.579, "c": 15.452}, "sites": [["Na", "4c", 0.2582, 0.25, 0], ["Na", "4d", 0.2598, 0.2034, 0.25], ["Nb", "8e", 0.2438, 0.724, 0.1252], ["O", "4c", 0.6827, 0.25, 0], ["O", "4d", 0.1812, 0.7752, 0.25], ["O", "8e", 0.0411, 0.0449, 0.1079], ["O", "8e", 0.4579, 0.0337, 0.6428]], "relaxed_in": "r²SCAN", "starting_structure": "a measured one from the Crystallography Open Database"}, "values": {"band_gap_by_G₀W₀_from_PBE_in_eV": 4.11, "least_direct_gap_by_G₀W₀_from_PBE_in_eV": 4.11, "excess_of_the_least_direct_gap_over_the_band_gap_by_G₀W₀_from_PBE_in_eV": 0}, "notes_on_the_results": {"notes": ["Band gap by G₀W₀: 4.11 eV, direct, at Γ. Other k-points, in another valley or along a flat band, lie so near an edge in energy that whether the gap is direct is too close to tell. Taken at face value, the valence band is about as high at the zone-boundary point k = (0.5, 0.5, 0) as at Γ, and the conduction band is 0.03 eV higher at a point near k = (0.22, 0.2, 0) than at Γ. Here k is in the reciprocal axes of the conventional cell.", "In PBE, G₀W₀'s two edge states lie 2.52 eV apart. With bare exact exchange in place of PBE's exchange and correlation they would lie 13.3 eV apart, so screening takes back 9.2 eV. The quasiparticles' weights Z are 0.72 at the top and 0.78 at the bottom.", "Convergence: 16 k-points, with the screening and the empty bands cut off at 100 eV, give an unconverged 3.87 eV. Extrapolating the mesh, from 4 and 16 points, changes that by 0.00 eV. Extrapolating the basis, by runs with harder PAW files and cutoffs of up to 260 eV on a coarser mesh, and by a remainder that is fitted to higher cutoffs in small cells, changes it by +0.24 eV. The numerical error is about ±0.07 eV, mostly from the basis.", "Spin–orbit coupling changes r²SCAN's gap by under 0.02 eV."], "on_the_method": {"caveats": ["The numerical error is about ±0.07 eV, mostly from the basis."], "uncertainty_of_the_calculation": {"band gap": "0.07 eV"}}}, "run_times": {"this_calculation": ["G₀W₀@PBE quasiparticle energies with their ground state, 3 runs (40 atoms): from 6.3 min (2 k-points, 1,237 bands, 100 eV screening cutoff) to 32 min (2 k-points, 1,319 bands, 105 eV screening cutoff) on 4 vCPUs (AMD EPYC), summing to 51 min.", "G₀W₀@PBE quasiparticle energies with their ground state, 2 runs (40 atoms): 18 min (2 k-points, 4,677 bands, 260 eV screening cutoff) and 20 min (16 k-points, 1,237 bands, 100 eV screening cutoff) on 60 vCPUs (AMD EPYC).", "G₀W₀@PBE quasiparticle energies with their ground state (40 atoms, 2 k-points, 2,443 bands, 165 eV screening cutoff): 7.5 min on 16 vCPUs (AMD EPYC).", "r²SCAN single point with band energies (40 atoms, 18 k-points, bands at 6 k-points): 18 s on 4 vCPUs (AMD EPYC).", "r²SCAN+SOC single point with band energies (40 atoms, 18 k-points, with a search for the band edges over many further k-points): 35 s on 16 vCPUs (AMD EPYC).", "Together these used 44 vCPU-hours."]}}